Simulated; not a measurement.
{"formula": "CaV5O7", "space_group": "P2_1/c", "property": "spontaneous polarisation and its reversal", "method": {"name": "the symmetry of the structure as r²SCAN+U (U = 1 eV on V) relaxed it, within 0.03 Å", "program": "dft", "known_error": "A shallow polar well can be lost in this method, as that of SbSI, a real ferroelectric, was in our tests."}, "notes": ["The remaining notes are on the crystal's structure and ground state.", "In our tests on oxides, the gap in r²SCAN with a U missed measured ones by 0.5 eV on average, and was about as often too wide as too narrow.", "r²SCAN+U can choose the wrong magnetic order, or give one to a crystal that really has none.", "With a U, an order of the d orbitals can distort a crystal far more than it really does."], "caution": "The crystal's structure or ground state is in some doubt; see the notes after the results.", "structure": {"cell": {"a": 5.256, "b": 17.794, "c": 6.066, "beta": 107.5}, "sites": [["Ca", "4e", 0.0778, 0.2497, 0.14], ["V", "4e", 0.041, 0.0739, 0.3832], ["V", "4e", 0.047, 0.0735, 0.8862], ["V", "4e", 0.4179, 0.6484, 0.4828], ["V", "4e", 0.4233, 0.6526, 0.9841], ["V", "4e", 0.4991, 0.001, 0.7495], ["O", "4e", 0.1591, 0.6725, 0.1683], ["O", "4e", 0.16, 0.6711, 0.6745], ["O", "4e", 0.2337, 0.5373, 0.4342], ["O", "4e", 0.2338, 0.5378, 0.934], ["O", "4e", 0.32, 0.109, 0.7029], ["O", "4e", 0.3244, 0.1081, 0.2105], ["O", "4e", 0.4237, 0.2499, 0.9817]], "relaxed_in": "r²SCAN+U (U = 1 eV on V)", "starting_structure": "a calculated one from the Materials Project"}, "values": {"spontaneous_polarisation_μC_per_cm2": 0}, "ground_state": {"method": "r²SCAN+U", "program": "dft", "energy_above_hull_meV_per_atom": 17, "magnetic_order": "antiferromagnetic"}, "notes_on_the_results": {"notes": ["The polar starting structure relaxes into one that isn't polar, and so has nothing to reverse.", "The remaining notes are on the crystal's structure and ground state.", "The crystal's structure is within 0.1 Å of space group P2_1/m.", "The crystal's relaxation began in space group Cm with 26 atoms in the primitive cell, and didn't keep that symmetry."]}}